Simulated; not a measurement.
{"formula": "SrCaCu2F8", "space_group": "I-4", "property": "effective masses", "method": {"name": "r²SCAN without spin–orbit coupling or phonons, as the bare bands' conductivity masses, averaged over each edge's carriers at 300 K", "program": "The DFT code and BoltzTraP2 26.3.1", "known_error": "We have no test on magnets or on bands as narrow as its electrons' and holes', whose masses depend strongly on the functional, and whose real carriers often hop as small polarons."}, "notes": ["A carrier's mass is the harmonic mean over directions.", "The distance to the next band is the least at one k-point, among the states within 0.1 eV of the edge.", "A density-of-states mass is that of one band with both spins which would hold as many carriers.", "Spin–orbit coupling splits a degenerate valence top, and can make the holes' density-of-states mass lighter.", "The moments are held in their order, which a real crystal may have lost at 300 K. Another order, even of nearly the same energy, can halve or double a heavy mass.", "Values are capped at 50 mₑ. A heavier mass is only rough, and the interpolation's noise can make it far too light.", "Coordinates of k are in the reciprocal axes of the conventional cell.", "The remaining notes are on the crystal's structure and ground state.", "r²SCAN can choose the wrong magnetic order, or give one to a crystal that really has none."], "caution": "Some of these results are doubtful; see the notes after them.", "values": {"electron_mass_mₑ": "over 50", "electron_masses_by_direction_mₑ": {"in the ab plane": "over 50", "along c": "over 50"}, "electron_density_of_states_mass_mₑ": 23, "effective_density_of_conduction_states_at_300_K_per_cm3": 2.8e+21, "conduction_bottom_at": "zone-boundary point k = (0, 0, 1)", "distance_to_the_next_conduction_band_of_its_spin_eV": 3.2, "distance_to_the_conduction_bottom_of_the_other_spin_eV": 0.06, "hole_mass_mₑ": 34, "hole_masses_by_direction_mₑ": {"in the ab plane": 24, "along c": "over 50"}, "hole_density_of_states_mass_mₑ": 21, "effective_density_of_valence_states_at_300_K_per_cm3": 2.5e+21, "valence_top_at": "Γ", "distance_to_the_next_valence_band_of_its_spin_eV": 0.0, "distance_to_the_valence_top_of_the_other_spin_eV": 0.24}, "structure": {"cell": {"a": 5.539, "c": 10.559}, "sites": [["Sr", "2a", 0, 0, 0], ["Ca", "2c", 0, 0.5, 0.25], ["Cu", "2b", 0, 0, 0.5], ["Cu", "2d", 0, 0.5, 0.75], ["F", "8g", 0.1286, 0.2946, 0.4405], ["F", "8g", 0.1558, 0.7864, 0.8034]], "relaxed_in": "r²SCAN", "starting_structure": "a calculated one from the Alexandria database"}, "ground_state": {"method": "r²SCAN", "program": "dft", "energy_above_hull_meV_per_atom": 80, "magnetic_order": "ferrimagnetic"}, "notes_on_the_results": {"notes": ["Electrons, whose edge lies at the zone-boundary point k = (0, 0, 1): 390 mₑ in the ab plane and 180 along c, with a harmonic mean of 280. Their density-of-states mass, that of one band with both spins which would hold as many carriers as all their valleys do, is 23.0 mₑ. At the edge's own wavevector, the next band of its spin lies 4.79 eV higher. Among the states within 0.1 eV of the edge, that vertical distance falls to about 3.20 eV. The other spin's edge lies about 0.06 eV higher.", "Holes, whose edge lies at Γ: 23.5 mₑ in the ab plane and 540 along c, with a harmonic mean of 34.5. Their density-of-states mass, that of one band with both spins which would hold as many carriers as all their valleys do, is 21.3 mₑ. Two bands of one spin meet at the edge, to within 5 meV. The other spin's edge lies about 0.24 eV lower.", "The gap of these bands, 1.91 eV, is well under HSE06's, 5.14, but HSE06 can overstate the gaps of such compounds, so either may be the nearer.", "The remaining notes are on the crystal's structure and ground state.", "Its opposed Cu moments are equal, as in an antiferromagnet, and it counts as ferrimagnetic only because no symmetry relates their sites.", "Without a U, the gap in r²SCAN of a compound with moments on an open d shell can be several times too narrow."]}, "run_times": {"this_property": ["r²SCAN single point with band energies, 4 runs (12 atoms, 256 k-points, spin-polarised): from 19 s (bands at 67 k-points) to 44 s (bands at 320 k-points) on 16 vCPUs (AMD EPYC), summing to 2.1 min.", "r²SCAN single point with band energies (12 atoms, 256 k-points, bands at 1 k-point, spin-polarised): 37 s on 4 vCPUs (AMD EPYC).", "BoltzTraP2, band interpolation and Boltzmann transport (12 atoms, 8 bands, 113 irreducible k-points): 11 s on 4 vCPUs (AMD EPYC).", "Together these used 38 vCPU-minutes."]}}